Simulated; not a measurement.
{"formula": "NaNpS2", "space_group": "R-3m", "property": "magnetic ground state among collinear orders", "method": {"name": "r²SCAN", "program": "dft", "known_error": "On compounds of Ce, Yb and the actinides in our tests, it told rightly whether a magnet has a net moment or is an antiferromagnet in 29 of 41, and gave moments to 30 of 43 that have no magnetic order."}, "notes": ["The moments are spins alone, and a site's is that within a sphere whose radius is about 0.4 of its atom's shortest bond.", "A partly filled 5f shell has several states in r²SCAN, and a calculation can end in one that is up to 0.1 eV per atom above the lowest, with another gap and another ranking of the magnetic orders.", "The moments on neptunium are the spins alone, without the orbital moment, which opposes the spin and is usually as large or larger. The real moments on neptunium, and their order, may be quite different, or they may vanish.", "r²SCAN puts the filled 5f levels of neptunium too high and the empty ones too low, so the real gap may be much wider than r²SCAN's."], "caution": "Some of these results are doubtful; see the notes after them.", "structure": {"cell": {"a": 4.103, "c": 19.813}, "sites": [["Na", "3a", 0, 0, 0], ["Np", "3b", 0, 0, 0.5], ["S", "6c", 0, 0, 0.2442]], "relaxed_in": "r²SCAN", "starting_structure": "a calculated one from the Alexandria database"}, "values": {"magnetic_order": "ferromagnetic", "kind_of_order_is_decided_in_this_method": false, "net_moment_μB_per_formula_unit": 4.0, "magnetisation_T": 0.48, "site_moments_μB": {"Np": 3.65, "S": -0.03}, "list_of_orders": [{"order": "parallel spins", "energy_meV_per_magnetic_atom": 0}, {"order": "spins opposed in none of the Np–Np pairs at 4.10 Å, all at 7.02 Å and none at 7.11 Å", "energy_meV_per_magnetic_atom": 0.0}, {"order": "spins opposed in 2/3 of the Np–Np pairs at 4.10 Å, 2/3 at 7.02 Å and 2/3 at 7.11 Å", "energy_meV_per_magnetic_atom": 0.9}, {"order": "spins opposed in 2/3 of the Np–Np pairs at 4.10 Å, 2/3 at 7.02 Å and 1/3 at 7.11 Å", "energy_meV_per_magnetic_atom": 2.7}]}, "ground_state": {"method": "r²SCAN", "program": "dft", "energy_above_hull_meV_per_atom": null}, "notes_on_the_results": {"notes": ["By their coarse meshes of k-points, the list's energies can be several meV off.", "The magnetic order is undecided, since the lowest states are too close to rank with confidence. One of them has opposed spins and no net moment, and the values are for another.", "This is the lowest state found from six collinear starts. The list's distances and energies, per Np, are from rougher runs with fewer k-points, on the structure relaxed from parallel spins. With the full k-points, and relaxed only where that promised a gain, the best other state lies 0.2 meV per Np higher. The gap depends on the order: in r²SCAN and on the same k-points, another state, with opposed spins and no net moment, has a gap that is 0.20 eV wider. In the rougher runs, an opposed order at +2.7 meV per Np has a gap in r²SCAN that is 0.85 eV wider than parallel spins'. The list leaves out further states.", "The f electrons can settle in several states here, and a plain start needn't reach the lowest. So after a first relaxation and search of the magnetic orders, the DFT code searched for it, on coarse settings and with no symmetry imposed. The r²SCAN structure and order were then found again, starting from that search's orbitals, which have less symmetry than the structure that is given, as the final ones may. A lower state may still exist, as in a larger cell. The starts and orders that this record tells of are the second search's. Each search of the orbitals was also tried with a negligible U, of 10⁻⁶ eV, which can change where it ends. The crystal isn't compared with competing phases, since their orbitals weren't searched in that way. The ground state wasn't run with spin–orbit coupling."]}}